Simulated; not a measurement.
{"formula": "NaOH·4H2O", "space_group": "C2", "property": "effective masses", "method": {"name": "r²SCAN+rVV10 without spin–orbit coupling or phonons, as the bare bands' conductivity masses, averaged over each edge's carriers at 300 K", "program": "The DFT code and BoltzTraP2 26.3.1", "known_error": "We have no test on bands as narrow as its holes', whose masses depend strongly on the functional, and whose real carriers often hop as small polarons, while in our tests the electrons' masses of 12 semiconductors were 8% off HSE06's."}, "notes": ["A carrier's mass is the harmonic mean over directions.", "The distance to the next band is the least at one k-point, among the states within 0.1 eV of the edge.", "Values are capped at 50 mₑ. A heavier mass is only rough, and the interpolation's noise can make it far too light.", "Coordinates of k are in the reciprocal axes of the conventional cell.", "The remaining notes are on the crystal's structure and ground state.", "The gap in r²SCAN+rVV10 is typically 20 to 30% too narrow, by our tests."], "values": {"electron_mass_mₑ": 0.54, "electron_masses_by_direction_mₑ": {"along b": 0.52, "at 3° from [10−1]": 0.54, "at 26° from the normal to the ab plane": 0.55}, "electron_density_of_states_mass_mₑ": 0.53, "effective_density_of_conduction_states_at_300_K_per_cm3": 9.7e+18, "conduction_bottom_at": "Γ", "distance_to_the_next_conduction_band_eV": 2.17, "hole_mass_mₑ": 9.8, "hole_masses_by_direction_mₑ": {"along b": 3.8, "at 19° from the normal to the ab plane": 28, "at 19° from a": "over 50"}, "hole_density_of_states_mass_mₑ": 15, "effective_density_of_valence_states_at_300_K_per_cm3": 1.4e+21, "valence_top_at": "zone-boundary point k = (0.5, 0.5, −0.5)", "distance_to_the_next_valence_band_eV": 0.02}, "structure": {"cell": {"a": 15.179, "b": 4.043, "c": 9.282, "beta": 116.62}, "sites": [["Na", "4c", 0.0455, 0, 0.3588], ["O", "4c", 0.0217, 0.5013, 0.2115], ["O", "4c", 0.1088, 0.0015, 0.6421], ["O", "4c", 0.1496, 0.5027, 0.0712], ["O", "4c", 0.2084, 0.0054, 0.4018], ["O", "4c", 0.2246, 0.5015, 0.8226], ["H", "4c", 0.0417, 0.5022, 0.886], ["H", "4c", 0.0712, 0.5002, 0.1703], ["H", "4c", 0.1487, 0.194, 0.7029], ["H", "4c", 0.1486, 0.8092, 0.7033], ["H", "4c", 0.1943, 0.3055, 0.1096], ["H", "4c", 0.1946, 0.6995, 0.1097], ["H", "4c", 0.1989, 0.502, 0.9013], ["H", "4c", 0.2331, 0.0064, 0.321], ["H", "4c", 0.2405, 0.1964, 0.4739]], "relaxed_in": "r²SCAN+rVV10", "starting_structure": "a calculated one from the Materials Project"}, "ground_state": {"method": "r²SCAN+rVV10", "program": "dft", "energy_above_hull_meV_per_atom": 0, "magnetic_order": "none"}, "notes_on_the_results": {"notes": ["Holes, whose edge lies at the zone-boundary point k = (0.5, 0.5, −0.5): 3.77 mₑ along b, 28.2 at 19° from the normal to the ab plane and 260 at 19° from a, with a harmonic mean of 9.85. Their density-of-states mass, with all bands and valleys, is 14.9 mₑ. At the edge's own wavevector, the next band lies 0.04 eV lower. Among the states within 0.1 eV of the edge, that vertical distance falls to about 0.02 eV."]}, "run_times": {"this_property": ["r²SCAN+rVV10 single point with band energies, 6 runs (30 atoms, 48 k-points): from 5 s (bands at 1 k-point) to 37 s (bands at 320 k-points) on 16 vCPUs (Intel Xeon), summing to 2.0 min.", "BoltzTraP2, band interpolation and Boltzmann transport (30 atoms, 5 bands, 401 irreducible k-points): 7 s on 4 vCPUs (AMD EPYC).", "Together these used 33 vCPU-minutes."]}}